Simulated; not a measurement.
{"material": "amorphous SiO₂/largely crystalline HfO₂ with an oxide layer of 50% P and 50% Zr", "family": "dipole layers between amorphous silica and largely crystalline hafnia", "design": {"dopant": "Zr", "codopant": "P", "share": 50}, "added_cations_1e14_per_cm2": {"P": 3.63, "Zr": 3.63}, "method": "Learned potentials made this structure. NEP89 quenched the two films, and PET-MAD relaxed them, and then, with every mass set to 25 u, melted the middle of the stack at 5000 K, held it at 3200 K for 4.5 ps, cooled it to 1400 K in 9 ps and then to 100 K, and relaxed it. r²SCAN at 500 eV (PAW, Γ point, dipole correction) then relaxed it for up to 12 steps, towards 0.12 eV/Å. Atoms tagged 0 stayed where the potentials put them, and those tagged 2 moved as one body. The undoped stacks' and crystalline oxides' values were calculated beforehand in the DFT code, with the same PAW files. A threshold shift is the vacuum step of a blank, which is the same stack with a layer of HfO₂, less this stack's. In trials with P alone, no chain of bonds joined the silica to the hafnia in 3 of 16 cells. The shift of such a cell is that of two separate faces with the oxide between them, and not of a bonded gate stack.", "check_against_measurements": "This method missed its check: for six elements, differences between mean shifts were 0.32 V off, where 0.25 was allowed and predicting no change gives 0.44. That supports a large change's direction, and not its size. The other quantities are unchecked. No measured shift was compared for P. No measured shift was compared for Zr.", "limits": "There is no silicon channel, gate metal or fixed charge, and the layer was put at the interface by hand. The potentials have no explicit long-range electrostatics. PET-MAD's energies favour large dipoles more than r²SCAN's do, so it probably exaggerates differences between layers. The slab's free faces can set its gap. The melt's height is fixed by an assumed volume for each oxide, which the added thickness mostly repeats.", "note": "This is one small glass. Its step scatters from glass to glass by 0.6 to 1.2 V, depending on the layer, so only the mean of many is a prediction. A state's shares are as the DFT code divides it among the atoms, and another division would give other shares.", "zero_of_the_shifts": "The blank only adds HfO₂ to HfO₂, which should shift nothing, yet its vacuum step lies 0.26 ± 0.05 V from that of the stack with no layer, for an unknown cause. So the zero of these shifts is unsure by about that much, and those from the blank were mostly more negative than the measured ones.", "threshold_shift_of_all_cells_V": {"mean": -0.347, "standard_error": 0.082, "cells": 127, "mean_from_the_stack_with_no_layer": -0.082}, "r2SCAN": {"vacuum_step_hafnia_less_silica_eV": -1.529, "slab_gap_eV": 4.165, "highest_filled_state_shares": {"Si": 0.0, "O": 0.96, "Hf": 0.04, "P": 0.0, "Zr": 0.0}, "lowest_empty_state_shares": {"Si": 0.0, "O": 0.41, "Hf": 0.54, "P": 0.0, "Zr": 0.05}, "threshold_shift_V": 0.001, "largest_force_left_eV_per_angstrom": 0.091, "dopants": {"P": {"effective_coordination_number": 3.97, "oxygen_bond_angstrom": 1.541, "share_of_its_oxygens_on_Si": 0.06, "share_of_its_oxygens_on_Hf": 0.44}, "Zr": {"effective_coordination_number": 4.9, "oxygen_bond_angstrom": 2.065, "share_of_its_oxygens_on_Si": 0.14, "share_of_its_oxygens_on_Hf": 0.45}}, "Si_O_Si_bridges": 46, "oxygens_on_one_Si": 4, "O_O_bonds": 0}, "structure_from_the_learned_potentials": {"cell_angstrom": [10.5, 10.5, 30.0], "elements": "Si O O O O O O O O O Si O Si O O Si Si Si O O O O Si O O O O O Si O O Si O O O Si Si O O O O O O O O Si O Si O O Si Si Si O Si Si Si Si O O Si O O Si O O O Si O O Si O O O Hf Hf Hf O O Hf Hf O O O O Hf O O O Hf O O Hf O O O Hf O O Hf Hf Hf O Hf O O O O Hf O Hf O O O Hf Hf O O O O Hf O Hf O Hf O O O O Hf O O O O O O O Hf O O O O Hf Hf P O O Zr Zr O O Zr O Zr O O O P O P O O O O O O O O O P", "tags": "10111111100010110000100100100100111111000100100010111111100011001100011121121111111122221112121212122121122122222111212221212212122211211121122211111111111111111111111111", "positions_angstrom": [[6.406, 4.219, 11.83], [1.604, 3.578, 8.722], [9.221, 1.438, 9.788], [0.599, 5.754, 9.704], [7.472, 5.401, 12.146], [8.008, 9.647, 9.871], [7.19, 0.144, 12.172], [5.834, 4.541, 10.335], [5.445, 9.43, 10.674], [5.848, 6.997, 9.084], [1.526, 3.075, 7.188], [8.261, 9.441, 5.457], [7.747, 1.531, 12.766], [1.726, 1.472, 7.123], [9.686, 6.797, 11.909], [0.359, 6.914, 10.799], [8.939, 3.014, 6.103], [4.393, 4.19, 7.13], [9.164, 0.213, 7.58], [5.529, 4.785, 6.072], [3.512, 0.739, 10.435], [5.599, 0.946, 6.286], [9.341, 0.075, 5.963], [1.171, 2.052, 11.198], [7.541, 5.536, 7.642], [2.897, 3.779, 6.525], [9.419, 2.119, 16.358], [0.413, 10.182, 5.701], [8.28, 0.438, 8.901], [1.678, 7.054, 11.73], [4.138, 5.215, 8.363], [7.196, 8.347, 6.089], [0.224, 8.14, 9.776], [7.309, 8.038, 11.855], [10.09, 3.719, 10.63], [10.028, 2.145, 11.006], [1.46, 9.116, 9.516], [5.252, 4.226, 12.965], [1.435, 9.415, 7.941], [3.192, 10.084, 6.053], [8.231, 4.339, 5.4], [9.33, 1.722, 12.402], [5.116, 2.912, 7.826], [6.744, 0.899, 8.616], [8.287, 6.614, 9.869], [7.1, 5.345, 6.082], [7.702, 2.66, 7.127], [7.386, 6.855, 8.585], [3.005, 8.716, 9.856], [7.171, 6.848, 5.402], [1.05, 4.261, 10.095], [4.962, 5.746, 9.643], [2.144, 0.766, 11.317], [2.552, 0.475, 12.844], [4.165, 9.86, 9.827], [8.14, 6.705, 11.484], [6.991, 9.452, 11.126], [1.708, 10.411, 6.684], [7.702, 8.119, 7.619], [9.097, 1.572, 5.312], [4.591, 5.199, 14.059], [3.426, 5.993, 13.278], [4.488, 10.1, 8.282], [6.295, 1.896, 7.424], [1.113, 10.237, 10.617], [7.038, 2.749, 11.948], [5.653, 8.899, 6.107], [4.717, 10.113, 6.672], [10.487, 3.394, 6.614], [3.965, 4.612, 15.387], [2.834, 5.937, 11.774], [2.219, 4.509, 11.242], [4.701, 5.963, 24.688], [3.854, 5.632, 19.388], [7.398, 6.007, 18.727], [6.14, 9.466, 23.162], [9.847, 4.369, 20.426], [5.598, 6.063, 21.128], [4.054, 0.656, 17.697], [4.293, 0.805, 20.79], [4.432, 7.58, 20.36], [6.056, 2.062, 17.086], [5.9, 0.428, 19.585], [9.032, 5.006, 18.324], [2.26, 5.965, 24.637], [0.89, 2.465, 23.156], [9.952, 9.464, 24.688], [5.025, 0.716, 22.87], [6.327, 4.169, 19.314], [4.768, 4.267, 20.606], [8.091, 0.774, 18.325], [10.274, 7.715, 22.874], [4.433, 9.168, 17.18], [5.026, 7.714, 22.875], [3.268, 8.523, 18.825], [10.276, 4.216, 22.872], [1.391, 9.389, 19.14], [2.26, 2.465, 24.63], [0.495, 2.488, 21.055], [8.806, 4.213, 24.265], [6.143, 2.464, 23.166], [6.889, 2.194, 19.238], [9.952, 5.964, 24.688], [9.574, 0.756, 20.757], [8.425, 7.785, 18.852], [5.026, 4.213, 22.874], [2.301, 0.712, 22.674], [3.872, 3.11, 17.695], [0.891, 5.965, 23.162], [2.26, 9.468, 24.635], [3.554, 4.212, 24.262], [7.511, 2.467, 24.644], [7.554, 4.21, 22.681], [7.41, 7.066, 16.554], [9.607, 7.619, 20.607], [7.265, 9.442, 18.846], [7.553, 0.72, 22.681], [0.336, 5.984, 21.136], [7.552, 7.714, 22.68], [4.701, 9.464, 24.686], [3.554, 0.713, 24.26], [0.438, 7.542, 19.064], [6.14, 5.963, 23.164], [5.778, 2.412, 21.057], [3.555, 7.713, 24.263], [7.51, 9.468, 24.635], [5.856, 7.885, 19.04], [2.304, 4.216, 22.676], [0.223, 0.695, 19.204], [8.805, 7.714, 24.264], [9.954, 2.463, 24.685], [10.274, 0.714, 22.87], [0.816, 4.196, 19.084], [2.603, 0.421, 19.836], [4.701, 2.462, 24.688], [3.37, 2.772, 20.363], [9.134, 9.712, 16.084], [1.645, 2.298, 19.325], [7.511, 5.966, 24.637], [8.425, 9.612, 20.568], [0.468, 9.369, 21.03], [2.303, 7.714, 22.68], [0.89, 9.465, 23.16], [8.806, 0.714, 24.264], [0.039, 9.052, 16.032], [0.273, 4.216, 16.172], [8.385, 5.904, 20.554], [0.254, 5.906, 17.431], [3.79, 5.15, 17.312], [10.376, 7.53, 16.168], [4.687, 9.372, 21.188], [2.331, 0.467, 14.758], [2.142, 6.098, 17.179], [7.86, 0.789, 16.205], [1.286, 2.209, 17.326], [6.001, 5.232, 17.094], [3.975, 1.768, 15.496], [4.487, 1.906, 16.916], [4.79, 7.198, 16.509], [0.349, 2.679, 16.193], [0.754, 9.556, 14.78], [5.931, 6.11, 14.619], [6.39, 9.762, 16.956], [8.562, 2.522, 20.3], [4.037, 6.345, 10.79], [7.509, 1.434, 14.358], [3.467, 9.552, 15.586], [0.992, 2.062, 14.94], [0.913, 9.578, 17.198], [6.116, 6.456, 16.122]]}, "structure_after_r2SCAN": {"cell_angstrom": [10.5, 10.5, 30.0], "elements": "Si O O O O O O O O O Si O Si O O Si Si Si O O O O Si O O O O O Si O O Si O O O Si Si O O O O O O O O Si O Si O O Si Si Si O Si Si Si Si O O Si O O Si O O O Si O O Si O O O Hf Hf Hf O O Hf Hf O O O O Hf O O O Hf O O Hf O O O Hf O O Hf Hf Hf O Hf O O O O Hf O Hf O O O Hf Hf O O O O Hf O Hf O Hf O O O O Hf O O O O O O O Hf O O O O Hf Hf P O O Zr Zr O O Zr O Zr O O O P O P O O O O O O O O O P", "tags": "10111111100010110000100100100100111111000100100010111111100011001100011121121111111122221112121212122121122122222111212221212212122211211121122211111111111111111111111111", "positions_angstrom": [[6.382, 4.244, 11.834], [1.604, 3.578, 8.722], [9.2, 1.464, 9.773], [0.606, 5.78, 9.688], [7.447, 5.423, 12.157], [8.015, 9.651, 9.874], [7.205, 0.161, 12.172], [5.799, 4.563, 10.35], [5.443, 9.462, 10.68], [5.848, 6.997, 9.084], [1.526, 3.075, 7.188], [8.261, 9.441, 5.457], [7.731, 1.574, 12.727], [1.726, 1.472, 7.123], [9.677, 6.792, 11.907], [0.338, 6.931, 10.787], [8.939, 3.014, 6.103], [4.393, 4.19, 7.13], [9.164, 0.213, 7.58], [5.529, 4.785, 6.072], [3.504, 0.764, 10.434], [5.599, 0.946, 6.286], [9.341, 0.075, 5.963], [1.147, 2.104, 11.114], [7.541, 5.536, 7.642], [2.897, 3.779, 6.525], [9.212, 2.297, 16.383], [0.413, 10.182, 5.701], [8.28, 0.438, 8.901], [1.654, 7.09, 11.716], [4.138, 5.215, 8.363], [7.196, 8.347, 6.089], [0.205, 8.169, 9.783], [7.302, 8.052, 11.851], [10.052, 3.765, 10.601], [9.998, 2.193, 10.976], [1.449, 9.134, 9.518], [5.25, 4.246, 12.997], [1.435, 9.415, 7.941], [3.192, 10.084, 6.053], [8.231, 4.339, 5.4], [9.318, 1.769, 12.385], [5.116, 2.912, 7.826], [6.744, 0.899, 8.616], [8.281, 6.614, 9.872], [7.1, 5.345, 6.082], [7.702, 2.66, 7.127], [7.386, 6.855, 8.585], [2.993, 8.744, 9.874], [7.171, 6.848, 5.402], [1.032, 4.275, 10.082], [4.945, 5.762, 9.638], [2.118, 0.82, 11.281], [2.459, 0.584, 12.836], [4.159, 9.88, 9.829], [8.13, 6.716, 11.487], [6.991, 9.469, 11.125], [1.708, 10.411, 6.684], [7.702, 8.119, 7.619], [9.097, 1.572, 5.312], [4.544, 5.246, 14.037], [3.403, 6.034, 13.236], [4.488, 10.1, 8.282], [6.295, 1.896, 7.424], [1.099, 10.267, 10.608], [7.013, 2.772, 11.895], [5.653, 8.899, 6.107], [4.717, 10.113, 6.672], [10.487, 3.394, 6.614], [3.874, 4.691, 15.363], [2.802, 5.97, 11.742], [2.191, 4.533, 11.239], [4.379, 6.202, 24.663], [3.639, 5.831, 19.3], [7.155, 6.228, 18.713], [5.818, 9.705, 23.136], [9.59, 4.607, 20.391], [5.302, 6.303, 21.096], [3.865, 0.804, 17.657], [4.033, 1.033, 20.756], [4.155, 7.805, 20.288], [5.843, 2.243, 17.031], [5.66, 0.67, 19.572], [8.799, 5.245, 18.308], [1.938, 6.204, 24.612], [0.568, 2.704, 23.131], [9.63, 9.704, 24.663], [4.703, 0.955, 22.845], [6.1, 4.397, 19.311], [4.514, 4.496, 20.57], [7.861, 0.985, 18.338], [9.952, 7.954, 22.848], [4.225, 9.317, 17.146], [4.704, 7.953, 22.85], [2.997, 8.728, 18.773], [9.954, 4.455, 22.847], [1.135, 9.62, 19.091], [1.938, 2.704, 24.604], [0.219, 2.72, 21.024], [8.484, 4.453, 24.24], [5.821, 2.704, 23.141], [6.638, 2.431, 19.21], [9.63, 6.204, 24.663], [9.315, 0.991, 20.702], [8.145, 8.014, 18.867], [4.704, 4.453, 22.849], [1.979, 0.952, 22.649], [3.678, 3.262, 17.697], [0.569, 6.205, 23.137], [1.938, 9.708, 24.61], [3.231, 4.452, 24.237], [7.189, 2.707, 24.619], [7.232, 4.45, 22.656], [7.212, 7.248, 16.545], [9.36, 7.855, 20.569], [7.007, 9.678, 18.856], [7.231, 0.959, 22.656], [0.085, 6.22, 21.098], [7.23, 7.954, 22.655], [4.379, 9.703, 24.66], [3.232, 0.952, 24.234], [0.173, 7.779, 19.013], [5.818, 6.203, 23.139], [5.504, 2.649, 21.023], [3.233, 7.952, 24.238], [7.188, 9.707, 24.61], [5.575, 8.119, 18.977], [1.981, 4.456, 22.65], [-0.025, 0.923, 19.159], [8.483, 7.953, 24.239], [9.632, 2.702, 24.66], [9.952, 0.953, 22.845], [0.57, 4.432, 19.054], [2.365, 0.651, 19.775], [4.379, 2.701, 24.663], [3.1, 3.009, 20.364], [8.911, 9.891, 16.074], [1.392, 2.528, 19.316], [7.189, 6.205, 24.612], [8.17, 9.84, 20.575], [0.213, 9.6, 20.989], [1.981, 7.954, 22.654], [0.568, 9.704, 23.135], [8.484, 0.953, 24.239], [-0.182, 9.246, 15.987], [0.038, 4.397, 16.135], [8.129, 6.124, 20.543], [0.046, 6.083, 17.389], [3.587, 5.3, 17.245], [10.178, 7.726, 16.142], [4.448, 9.594, 21.131], [2.116, 0.616, 14.73], [1.937, 6.258, 17.112], [7.648, 0.97, 16.191], [1.091, 2.441, 17.311], [5.801, 5.412, 17.091], [3.746, 1.93, 15.476], [4.275, 2.066, 16.887], [4.598, 7.355, 16.42], [0.133, 2.862, 16.175], [0.51, 9.735, 14.717], [5.828, 6.21, 14.609], [6.178, 9.948, 16.941], [8.298, 2.762, 20.276], [4.001, 6.378, 10.757], [7.428, 1.545, 14.313], [3.232, 9.7, 15.57], [0.772, 2.225, 14.931], [0.698, 9.805, 17.137], [5.938, 6.614, 16.1]]}, "run_times": ["melt and quench of 2 cells with the learned potential PET-MAD, 64 runs (170 atoms): 2,089 to 5,265 s each on 4 vCPUs (AMD EPYC, Intel Xeon).", "r²SCAN relaxation, 128 runs (170 atoms): 126 to 1,198 s each on 16 vCPUs (AMD EPYC, Intel Xeon).", "HSE06 single point, 4 runs (170 atoms): 763 to 935 s each on 16 vCPUs (Intel Xeon)."]}